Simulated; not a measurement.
{"formula": "Bi2TeO6", "space_group": "P2_1/c", "property": "lattice thermal conductivity", "of": {"temperature_K": 600}, "method": {"name": "the phonons' Boltzmann equation with three-phonon, four-phonon and isotope scattering, and wave-like tunnelling between branches, on forces from r²SCAN", "program": "The DFT code, phono3py 4.13 and FourPhonon 1.3, with our own scripts for the force constants", "known_error": "In our test of r²SCAN near 300 K on 7 crystals with such strongly damped phonons, it was typically a factor of 1.4 from the measured value, and mostly too low."}, "notes": ["The crystal is taken as perfectly ordered, and any mixing of its elements on one kind of site, as in a solid solution, would usually lower the conductivity, and greatly if their masses differ widely.", "The conductivity is a mean over directions, for the perfect lattice as it is at 0 K, whether or not that survives to this temperature.", "The force constants were fitted to the forces in 78 randomly displaced supercells, with Born charges found by perturbation theory with r²SCAN.", "The strongest bonds set the cubic forces' share, which says little of a loosely held atom.", "The carriers' medians are weighted by the heat that each mode carries, and that of the free path needn't be the product of the other two. These medians follow whichever modes still carry the heat, so more scattering can raise them.", "The carriers' speed along a direction is only its part that way, and the figures that name no direction are of the mean.", "Branches are counted from the lowest at each wavevector.", "The phonons' mesh has 315 wavevectors, and a listed mode's share of the heat is that of all its equivalent wavevectors together. The modes nearest Γ also stand for the longer waves that the mesh misses, so their shares, and those of the lowest frequencies, depend on the mesh. The four-phonon rates are sampled at random, so the lifetime and share of a mode that is scattered mostly that way can be far off.", "Tunnelling between branches is in the conductivity, and is left out of the shares of the heat and of the medians.", "The grains' walls are taken to scatter every phonon. The values by axis within one grain have the bulk crystal's tunnelling.", "Wavevectors q are in the reciprocal axes of the conventional cell.", "The vibrations are calculated without spin–orbit coupling, which can shift them with such heavy atoms.", "The remaining notes are on the crystal's structure and ground state.", "With spin–orbit coupling a gap in r²SCAN is usually too narrow, so it needn't be nearer the real one than the gap without."], "caution": "Some of these results are doubtful; see the notes after them.", "values": {"conductivity_W_per_m_K": 1.6, "conductivity_by_axis_W_per_m_K": {"a": 2.5, "b": 1.0, "c": 1.4}, "principal_conductivities_W_per_m_K": [1.0, 1.2, 2.5], "isotopically_pure_conductivity_W_per_m_K": 1.6, "conductivity_in_100_nm_grains_W_per_m_K": 1.4, "conductivity_by_axis_within_one_100_nm_grain_W_per_m_K": {"a": 2.1, "b": 0.88, "c": 1.2}, "frequency_below_which_heat_is_carried_in_100_nm_grains_cm-1": {"50%": 40, "90%": 261}, "percent_of_heat_by_the_lowest_three_branches_in_100_nm_grains": 58, "lattice_thermal_diffusivity_mm2_per_s": 0.66, "isochoric_heat_capacity_MJ_per_m3_K": 2.37, "heat_carriers": {"median_free_path_nm": 13, "median_speed_km_per_s": 1.8, "median_lifetime_ps": 6.3, "percent_of_heat_capacity_that_carries_half_the_heat": 1.1}, "heat_carriers_along_the_best_direction": {"median_speed_km_per_s": 1.7, "median_lifetime_ps": 5.9, "percent_of_heat_capacity_that_carries_half_the_heat": 0.83}, "heat_carriers_along_the_worst_direction": {"median_speed_km_per_s": 1.1, "median_lifetime_ps": 5.5, "percent_of_heat_capacity_that_carries_half_the_heat": 0.66}, "frequency_below_which_heat_is_carried_cm-1": {"50%": 36, "90%": 194}, "percent_of_heat_by_frequency_cm-1": {"0 to 50": 68, "50 to 100": 18, "100 to 150": 2, "150 to 200": 2, "200 to 250": 1, "250 to 300": 2, "300 to 350": 1, "350 to 400": 2, "over 400": 4}, "percent_of_heat_by_branch": {"1": 20, "2": 23, "3": 21, "4": 7, "5": 6, "6": 4, "7 to 54": 19}, "modes_that_carry_the_most_heat": [{"branch": 3, "at": "q = (1/9, 0, −1/5)", "equivalent_wavevectors": 2, "frequency_cm-1": 28, "speed_km_per_s": 3.8, "lifetime_ps": 16, "percent_of_heat": 3.3}, {"branch": 3, "at": "q = (1/9, 0, 0)", "equivalent_wavevectors": 2, "frequency_cm-1": 32, "speed_km_per_s": 4.0, "lifetime_ps": 12, "percent_of_heat": 2.7}, {"branch": 2, "at": "q = (0, 1/7, 0)", "equivalent_wavevectors": 2, "frequency_cm-1": 14, "speed_km_per_s": 2.0, "lifetime_ps": 49, "percent_of_heat": 2.6}, {"branch": 3, "at": "q = (0, 0, 1/5)", "equivalent_wavevectors": 2, "frequency_cm-1": 21, "speed_km_per_s": 2.6, "lifetime_ps": 26, "percent_of_heat": 2.5}, {"branch": 3, "at": "q = (1/9, 1/7, −1/5)", "equivalent_wavevectors": 4, "frequency_cm-1": 31, "speed_km_per_s": 3.5, "lifetime_ps": 7.5, "percent_of_heat": 2.1}, {"branch": 3, "at": "q = (1/9, 1/7, 0)", "equivalent_wavevectors": 4, "frequency_cm-1": 36, "speed_km_per_s": 3.3, "lifetime_ps": 7.8, "percent_of_heat": 2.0}, {"branch": 1, "at": "q = (1/9, 0, 0)", "equivalent_wavevectors": 2, "frequency_cm-1": 17, "speed_km_per_s": 1.9, "lifetime_ps": 36, "percent_of_heat": 1.8}, {"branch": 2, "at": "q = (1/9, 1/7, 0)", "equivalent_wavevectors": 4, "frequency_cm-1": 24, "speed_km_per_s": 2.1, "lifetime_ps": 13, "percent_of_heat": 1.4}], "heat_capacity_weighted_anharmonic_linewidth_percent_of_frequency": 5.1, "cubic_forces_at_classical_thermal_displacements_percent_of_harmonic": 19, "four_phonon_percent_of_heat_carrying_phonons_scattering": 17, "tunnelling_percent_of_conductivity": 22}, "structure": {"cell": {"a": 5.453, "b": 6.813, "c": 9.426, "beta": 123.48}, "sites": [["Bi", "4e", 0.2901, 0.1055, 0.7693], ["Te", "2a", 0, 0, 0], ["O", "4e", 0.1354, 0.0913, 0.2248], ["O", "4e", 0.2648, 0.7799, 0.0977], ["O", "4e", 0.3117, 0.1455, 0.0067]], "relaxed_in": "r²SCAN", "starting_structure": "a calculated one from the Open Quantum Materials Database"}, "ground_state": {"method": "r²SCAN", "program": "dft", "energy_above_hull_meV_per_atom": 27, "magnetic_order": "none"}, "notes_on_the_results": {"notes": ["The direction of the lowest principal value lies along b.", "The conductivity would be 19% higher without four-phonon scattering, and 1% lower in the relaxation-time approximation.", "Our own correction for the longest sound waves, which phono3py's mesh samples poorly, gives 11% of the conductivity.", "Tunnelling isn't calculated again for the mean values without four-phonon scattering, with one isotope of each element and in grains, but is held at 0.34 W/(m K).", "By the fitted force constants, the lowest optical mode at Γ is 39 cm⁻¹, moving the atoms mostly along b, with 85% of its kinetic energy on Bi and 15% on O; and the lowest mode of the waves that double the cell, at q = (0, 0, 1/2), is 30 cm⁻¹, moving the atoms mostly along a, with 70% of its kinetic energy on Bi, 18% on Te and 12% on O. Under 40 cm⁻¹ the fit can be off by tens of cm⁻¹, and can hide a weak instability.", "At 600 K its phonons are strongly damped. Heat then also shifts their frequencies, which is left out, and can change the value by a third or more.", "A separate calculation of its harmonic spectrum, by frozen waves, found no imaginary mode at its own wavevectors.", "The remaining notes are on the crystal's structure and ground state.", "The crystal's relaxation moved far from the starting structure.", "The crystal lies 27 meV per atom above another structure of this formula, one from our own calculations in space group P2_1/c too but with its atoms arranged differently.", "Another structure of this formula, one from the Materials Project in space group Cmce, lies 19 meV per atom below the crystal.", "Without spin–orbit coupling, a wide gap in r²SCAN of an oxide of Bi is typically within about 10% of the measured edge of absorption."]}, "run_times": {"this_property": ["Drawing of randomly displaced supercells: 2 s on 4 vCPUs (AMD EPYC).", "r²SCAN single point, 76 runs: from 10 s (72 atoms, 4 k-points) to 37 s (90 atoms, 2×2×2 k-mesh) on 16 vCPUs (AMD EPYC), summing to 20 min.", "r²SCAN single point, 6 runs (54 atoms, 4 k-points): 20 to 29 s each on 4 vCPUs (AMD EPYC), summing to 2.4 min.", "r²SCAN DFPT permittivity and Born charges with their ground state (18 atoms, 36 k-points, further k-points of its own for the field's response): 15 s on 16 vCPUs (AMD EPYC).", "phono3py and FourPhonon, phonon Boltzmann transport with three-phonon scattering and randomly sampled four-phonon processes, after a fit of force constants to given forces (18 atoms, 315 three-phonon q-points): 5.2 min on 16 vCPUs (AMD EPYC).", "Together these used 7.0 vCPU-hours."]}}